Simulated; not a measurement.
{"title": "The residual resistivity of amorphous PtSi", "composition, at.%": {"Pt": 50.0, "Si": 50.0}, "the perfect crystal": "PtSi (MnP type), Pnma (62)", "series": ["The residual resistivity of amorphous Pt–Si", "The residual resistivity of PtSi (MnP type) as it loses its order", "The residual resistivity of amorphous silicides"], "method": "The Kubo–Greenwood formula, summed by our own script on the levels and velocities of plane-wave PAW DFT in VASP 6.6.1, in r²SCAN, PBEsol and LDA, all on structures that PBEsol relaxed at 400 eV on 2×2×2 k-points. Each method has one self-consistent run on each cell, on 8 other inequivalent k-points, at 400 eV, with a Gaussian smearing of 0.1 eV and the PBE PAW datasets Si and Pt. The runs have no spin, and no moments were tried. A periodic cell conducts perfectly by itself, so each one's conductivity, as a mean over directions, was summed with an added scattering rate η of 0.1 to 0.5 eV (a Lorentzian's half width), and fitted to 1/(ρ + aη) + cη. The result is the cells' mean ρ, and the extrapolation is our own. The atoms are at rest, so it leaves out phonons, as well as grain boundaries, surfaces, spin–orbit coupling and localisation beyond the cell.", "structures found by": "Three glasses of 140 atoms in a cube were quenched on the learned potential PET-MAD-XS, which has no spin, with every mass set to 40 u. Each random packing was held at 3200 K for 4 ps, cooled to 960 K at a fixed volume, in 20 ps, and then further at zero pressure. The learned potential PET-MAD relaxed its atoms, and PBEsol then relaxed those and its volume. That is a far faster quench than any real one, and a deposited film may be less dense, differently ordered, partly crystalline or of several phases.", "our tests": "We haven't tested the size of the glass's cell, or the speed of its quench.", "lab check": "This method missed its lab check on glasses. r²SCAN (or PBEsol, for one with moments) was off by a factor of 1.5 on average, where our limit for passing is 1.35, against the measured resistivities of 14 amorphous alloys of transition metals with Si, Al or N. It was too low for 12 of them, and sevenfold too low for the richest in Si. It also put two of Ti with Si in the wrong order, among three pairs that differ only in composition. All were of two elements, only one had N, and none had Cu, Ru, Rh, Ir, B, C, O or two transition metals.", "results": {"r²SCAN": {"the residual resistivity, in µΩ·cm": 213, "the same from each cell alone, µΩ·cm": [210, 225, 204], "the same from η of 0.2 to 0.6 eV, µΩ·cm": 213, "states at the Fermi level, per eV and atom": 0.28, "energy over the perfect crystal, eV per atom": 0.192}, "PBEsol": {"the residual resistivity, in µΩ·cm": 205, "the same from each cell alone, µΩ·cm": [204, 216, 196], "the same from η of 0.2 to 0.6 eV, µΩ·cm": 204, "states at the Fermi level, per eV and atom": 0.3, "energy over the perfect crystal, eV per atom": 0.203}, "LDA": {"the residual resistivity, in µΩ·cm": 204, "the same from each cell alone, µΩ·cm": [202, 215, 195], "the same from η of 0.2 to 0.6 eV, µΩ·cm": 203, "states at the Fermi level, per eV and atom": 0.3, "energy over the perfect crystal, eV per atom": 0.205}}, "the methods' range, as % of their mean": 4, "each element's rough share of the states at the Fermi level within the atoms' spheres, in r²SCAN, %": {"Pt": 77, "Si": 23}, "the relaxed cells, in PBEsol": {"density, g/cm³": 11.7, "the perfect crystal's density, g/cm³": 12.4, "swelling over the perfect crystal with as many atoms, % by volume (unsure by 0.5 points or more)": 6.1, "shortest and typical distance from an atom of the first element to the nearest of the second, Å": {"Pt–Pt": [2.63, 2.79], "Pt–Si": [2.26, 2.37], "Si–Si": [2.33, 2.7]}}, "the first cell": {"vectors, Å": [[13.082, 0.0, 0.0], [0.0, 13.082, 0.0], [0.0, 0.0, 13.082]], "atoms, Å": [["Si", 11.67, 1.28, 3.21], ["Si", 11.75, 6.51, 12.32], ["Si", 4.69, 5.99, 7.04], ["Si", 6.98, 10.37, 7.09], ["Si", 8.2, 11.41, 5.0], ["Si", 8.2, 8.61, 11.01], ["Si", 5.11, 4.83, 9.73], ["Si", 11.64, 6.59, 4.41], ["Si", 1.99, 0.42, 1.02], ["Si", 8.04, 10.4, 0.11], ["Si", 8.23, 4.18, 5.09], ["Si", 8.31, 3.82, 1.3], ["Si", 11.11, 3.25, 10.21], ["Si", 2.83, 7.78, 9.74], ["Si", 5.35, 10.5, 12.8], ["Si", 11.56, 10.74, 11.51], ["Si", 5.0, 4.05, 5.16], ["Si", 3.14, 10.4, 10.28], ["Si", 1.69, 4.3, 1.98], ["Si", 10.23, 5.42, 2.27], ["Si", 4.99, 5.96, 2.32], ["Si", 1.45, 4.94, 10.51], ["Si", 1.52, 6.71, 7.01], ["Si", 10.92, 8.83, 1.82], ["Si", 9.27, 0.75, 12.34], ["Si", 1.59, 12.27, 8.4], ["Si", 8.81, 7.39, 0.95], ["Si", 5.52, 8.73, 4.45], ["Si", 1.09, 4.13, 7.77], ["Si", 7.51, 12.11, 2.15], ["Si", 12.4, 11.07, 4.14], ["Si", 5.21, 0.27, 11.08], ["Si", 2.0, 6.81, 0.21], ["Si", 8.17, 1.56, 3.85], ["Si", 5.0, 2.79, 3.04], ["Si", 7.42, 12.48, 10.09], ["Si", 5.85, 1.44, 7.69], ["Si", 0.96, 10.26, 0.51], ["Si", 1.84, 11.9, 4.23], ["Si", 8.57, 1.44, 6.86], ["Si", 4.76, 11.91, 7.83], ["Si", 11.91, 3.0, 0.91], ["Si", 9.99, 8.97, 8.74], ["Si", 8.22, 3.84, 8.8], ["Si", 4.43, 12.29, 4.72], ["Si", 11.97, 1.76, 7.21], ["Si", 4.38, 3.65, 12.21], ["Si", 5.67, 1.22, 1.05], ["Si", 12.46, 0.82, 11.03], ["Si", 2.59, 2.8, 6.57], ["Si", 10.73, 6.38, 8.45], ["Si", 1.84, 5.4, 4.74], ["Si", 7.95, 6.99, 6.62], ["Si", 12.16, 9.26, 5.98], ["Si", 4.49, 9.86, 1.91], ["Si", 7.74, 6.3, 4.25], ["Si", 10.32, 11.82, 9.17], ["Si", 8.49, 5.68, 10.85], ["Si", 2.73, 1.79, 10.11], ["Si", 1.37, 1.48, 4.55], ["Si", 11.11, 12.51, 1.21], ["Si", 3.52, 9.27, 6.84], ["Si", 10.67, 12.18, 6.02], ["Si", 10.86, 3.85, 5.65], ["Si", 1.76, 8.49, 3.71], ["Si", 0.17, 6.66, 2.36], ["Si", 2.31, 0.04, 11.62], ["Si", 0.33, 8.32, 10.07], ["Si", 6.06, 8.72, 9.27], ["Si", 5.78, 6.01, 12.9], ["Pt", 9.64, 10.78, 1.8], ["Pt", 9.51, 12.76, 3.51], ["Pt", 11.76, 3.99, 8.08], ["Pt", 10.07, 1.55, 1.36], ["Pt", 5.36, 11.16, 9.97], ["Pt", 10.23, 10.14, 4.54], ["Pt", 12.57, 8.71, 3.63], ["Pt", 9.71, 5.36, 13.02], ["Pt", 7.8, 9.0, 5.24], ["Pt", 1.1, 11.42, 10.57], ["Pt", 8.94, 3.41, 11.03], ["Pt", 10.15, 7.34, 10.61], ["Pt", 6.32, 12.64, 6.13], ["Pt", 2.55, 11.31, 1.9], ["Pt", 2.85, 3.35, 4.21], ["Pt", 6.89, 12.47, 12.78], ["Pt", 12.37, 4.2, 12.03], ["Pt", 10.52, 1.46, 5.34], ["Pt", 6.11, 10.89, 3.61], ["Pt", 9.23, 11.62, 11.42], ["Pt", 3.48, 0.9, 8.03], ["Pt", 5.7, 8.2, 6.98], ["Pt", 2.92, 5.63, 8.66], ["Pt", 6.03, 0.65, 3.32], ["Pt", 3.03, 7.45, 5.38], ["Pt", 0.83, 1.9, 12.56], ["Pt", 7.5, 2.13, 12.98], ["Pt", 2.79, 11.53, 6.46], ["Pt", 12.06, 10.15, 9.22], ["Pt", 9.69, 3.35, 3.36], ["Pt", 0.65, 2.81, 9.83], ["Pt", 2.56, 6.46, 2.67], ["Pt", 5.85, 4.04, 1.15], ["Pt", 6.84, 5.71, 8.3], ["Pt", 2.07, 4.46, 12.72], ["Pt", 10.26, 1.0, 10.24], ["Pt", 7.99, 10.22, 9.27], ["Pt", 1.03, 0.91, 6.72], ["Pt", 12.34, 4.51, 2.86], ["Pt", 10.14, 9.18, 12.68], ["Pt", 3.22, 0.68, 3.27], ["Pt", 9.32, 5.01, 7.1], ["Pt", 0.72, 2.17, 2.38], ["Pt", 1.79, 8.78, 11.9], ["Pt", 12.87, 5.25, 5.86], ["Pt", 1.8, 9.6, 8.44], ["Pt", 4.56, 8.77, 11.21], ["Pt", 6.48, 6.78, 10.78], ["Pt", 6.71, 2.38, 5.54], ["Pt", 12.83, 8.12, 0.58], ["Pt", 3.5, 9.98, 4.19], ["Pt", 10.15, 7.92, 6.58], ["Pt", 12.44, 0.01, 8.78], ["Pt", 12.9, 11.41, 6.49], ["Pt", 3.45, 2.42, 1.05], ["Pt", 4.19, 7.7, 0.73], ["Pt", 4.7, 3.58, 7.5], ["Pt", 12.93, 12.26, 12.81], ["Pt", 7.7, 1.56, 9.13], ["Pt", 4.14, 12.69, 0.03], ["Pt", 12.56, 6.13, 10.03], ["Pt", 6.71, 7.67, 2.58], ["Pt", 3.84, 6.04, 11.38], ["Pt", 8.73, 12.21, 7.45], ["Pt", 9.66, 7.44, 3.37], ["Pt", 12.67, 7.78, 7.72], ["Pt", 5.39, 6.32, 4.66], ["Pt", 0.08, 12.55, 2.54], ["Pt", 5.0, 2.45, 10.17], ["Pt", 6.83, 8.36, 13.0]]}, "run_times": ["melting and quenching, on the learned potential PET-MAD-XS, 3 runs (140 atoms): 575 to 1,870 s each on 4 vCPUs (AMD EPYC, Intel Xeon).", "relaxations with the learned potential PET-MAD, and not DFT, 4 runs (140 to 200 atoms): 60 to 83 s each on 4 vCPUs (AMD EPYC).", "PBEsol relaxation, in VASP, 10 runs (140 to 200 atoms): 261 to 1,862 s each on 32 vCPUs (AMD EPYC, Intel Xeon).", "r²SCAN single point with optical matrix elements, in VASP, 6 runs (140 to 200 atoms): 808 to 2,022 s each on 32 vCPUs (AMD EPYC, Intel Xeon).", "PBEsol single point with optical matrix elements, in VASP, 6 runs (140 to 200 atoms): 646 to 1,388 s each on 32 vCPUs (AMD EPYC, Intel Xeon).", "LDA single point with optical matrix elements, in VASP, 6 runs (140 to 200 atoms): 383 to 1,366 s each on 32 vCPUs (AMD EPYC, Intel Xeon)."]}